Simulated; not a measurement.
{"formula": "MnGeF6", "space_group": "P2_1/c", "property": "magnetocrystalline anisotropy and orbital moments", "method": {"name": "r²SCAN with spin–orbit coupling, in the projected form, by second variation, without the spins' canting", "program": "dft", "known_error": "On insulators with first-row d³ or high-spin d⁵ ions in our tests, it missed the measured anisotropy by up to 0.35 meV per magnetic atom. On eight of those in the DFT code, second variation missed by up to 0.13 meV, which was half of that crystal's measured value, and gave the wrong sign for one with a tiny anisotropy. r²SCAN has no unique form for spins that can tilt. On 60 random magnets with small cells, in the DFT code but with older PAW data and coarser k-meshes, the spin–orbit part in its multicollinear form, which we trust less, differed from the projected form's by a median of 21%, and had the other sign for 6."}, "notes": ["These values belong to the calculated collinear order, which may well not be the real one, and another order would have others.", "Spin–orbit coupling is added to the collinear state by second variation. In r²SCAN the spin moments within atomic spheres are Mn ±4.27 μB. This calculation leaves out the U, so its moments and gap differ from the ground state's. Without spin–orbit coupling, and on a rough k-mesh, the gap is about 3.3 eV.", "The anisotropy is for 0 K, and includes the dipolar energy.", "The remaining notes are on the crystal's structure and ground state.", "In our tests on five chlorides and bromides, the gap in r²SCAN with a U was up to 1.5 eV too narrow. We have tested no fluoride, whose gap may be several eV too narrow.", "r²SCAN+U can choose the wrong magnetic order, or give one to a crystal that really has none."], "values": {"anisotropy_constant_MJ_per_m3": 0.01, "anisotropy_energy_meV_per_magnetic_atom": 0.0068, "easy_axis": "a", "hard_axis": "[101]", "direction_is_clear_of_the_known_error": false}, "structure": {"cell": {"a": 5.173, "b": 5.417, "c": 9.096, "beta": 124.39}, "sites": [["Mn", "2a", 0, 0, 0], ["Ge", "2d", 0.5, 0, 0.5], ["F", "4e", 0.163, 0.1773, 0.4468], ["F", "4e", 0.2771, 0.7197, 0.4477], ["F", "4e", 0.3791, 0.0229, 0.2718]], "relaxed_in": "r²SCAN+U (U = 1.7 eV on Mn)", "starting_structure": "a calculated one from the Alexandria database"}, "ground_state": {"method": "r²SCAN+U", "program": "dft", "energy_above_hull_meV_per_atom": 0, "magnetic_order": "antiferromagnetic"}, "notes_on_the_results": {"notes": ["In the calculated order, spins are parallel out to 5.17 Å, and opposed in all of the Mn–Mn pairs at 5.29 Å and in all at 5.31 Å. The real crystal's pattern can be another.", "The easiest direction comes out as a. Spins along b cost 0.0068 meV per magnetic atom more, and along [101], the hardest, 0.0471. The barrier between the first two is K = 0.0104 MJ/m³. K is less than semilocal functionals usually miss by in an insulator, so which direction is easier isn't settled.", "In meV per magnetic atom, the energy along b less that along a is made of +0.0019 from spin–orbit coupling in second variation and +0.0050 from the dipolar fields between the atoms (without a sample's shape). Half the change in each element's spin–orbit energy is Mn +0.0002, Ge +0.0006, F +0.0010. That splits what two elements cause together equally between them, and would add up to the first part if second order were exact.", "Orbital moments projected on orthogonalised (Löwdin) atomic orbitals are all under 0.002 μB.", "The dipolar part is summed over the spin density of the run without spin–orbit coupling. It leaves out each atom's field on itself, taking an atom to be all the points that lie nearest to it. With touching spheres as the atoms, it would be +0.0054 meV per magnetic atom, in place of +0.0050.", "In its projected form, r²SCAN sees the spin density only along the direction that is being tested, so a tilt of the spins away from that direction has no exchange field. Symmetry lets the spins cant when they lie along some of these directions. The projected form leaves out the energy of that canting, which can exceed the whole anisotropy, and reverse its sign. Second variation in the multicollinear form, which includes canting but can also give an ion a false anisotropy, above all one of spin ½, would make the whole energy along b less that along a +0.0070 meV per magnetic atom, in place of +0.0068.", "The finest k-mesh has 432 points, with a smearing of 0.05 eV. The directions are compared by their free energies at that smearing. The PAW data and the cutoff, of 627 eV, are the defaults of the DFT code."]}, "run_times": {"this_property": ["r²SCAN single point (16 atoms, 54 k-points, spin-polarised): 60 s on 4 vCPUs (Intel Xeon).", "NumPy and SciPy, dipolar sum over the spin density: 27 s on 4 vCPUs (Intel Xeon).", "r²SCAN single point with force-theorem magnetic anisotropy, continued from the converged state, 2 runs (16 atoms, 54 k-points, 432-point k-mesh for the non-self-consistent bands, spin-polarised): 9.4 to 11 min each on 4 vCPUs (Intel Xeon).", "Together these used 89 vCPU-minutes."]}}